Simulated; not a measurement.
{"material": "amorphous SiO₂/largely crystalline HfO₂ with an oxide layer of 75% Ga and 25% Pr", "family": "dipole layers between amorphous silica and largely crystalline hafnia", "design": {"dopant": "Ga", "codopant": "Pr", "share": 25}, "added_cations_1e14_per_cm2": {"Ga": 5.44, "Pr": 1.81}, "method": "Learned potentials made this structure. NEP89 quenched the two films, and PET-MAD relaxed them, and then, with every mass set to 25 u, melted the middle of the stack at 5000 K, held it at 3200 K for 4.5 ps, cooled it to 1400 K in 9 ps and then to 100 K, and relaxed it. r²SCAN in our DFT code at 500 eV (PAW, Γ point, dipole correction) then relaxed it for up to 12 steps, towards 0.12 eV/Å. Atoms tagged 0 stayed where the potentials put them, and those tagged 2 moved as one body. The undoped stacks' and crystalline oxides' values were calculated beforehand in our DFT code, with the same PAW files. A threshold shift is the vacuum step of a blank, which is the same stack with a layer of HfO₂, less this stack's. The learned potential is poor for open 4f shells, so it melted La in place of Pr, and only the DFT relaxation tells the two apart. There Pr is trivalent, with its 4f electrons held in the core, so their levels are left out of the gap.", "check_against_measurements": "This method missed its check: for six elements, differences between mean shifts were 0.32 V off, where 0.25 was allowed and predicting no change gives 0.44. That supports a large change's direction, and not its size. The other quantities are unchecked. No measured shift was compared for Ga. No measured shift was compared for Pr.", "limits": "There is no silicon channel, gate metal or fixed charge, and the layer was put at the interface by hand. The potentials have no explicit long-range electrostatics. PET-MAD's energies favour large dipoles more than r²SCAN's do, so it probably exaggerates differences between layers. The slab's free faces can set its gap. The melt's height is fixed by an assumed volume for each oxide, which the added thickness mostly repeats.", "note": "This is one small glass. Its step scatters from glass to glass by 0.6 to 1.2 V, depending on the layer, so only the mean of many is a prediction. A state's shares are as our DFT code divides it among the atoms, and another division would give other shares.", "caution": "Some of these results are doubtful; see the notes after them.", "zero_of_the_shifts": "The blank only adds HfO₂ to HfO₂, which should shift nothing, yet its vacuum step lies 0.26 ± 0.05 V from that of the stack with no layer, for an unknown cause. So the zero of these shifts is unsure by about that much, and those from the blank were mostly more negative than the measured ones. This layer's mean shift is negative from the blank and positive from the stack with no layer, so the calculation doesn't show which way it moves a threshold.", "threshold_shift_of_all_cells_V": {"mean": -0.034, "standard_error": 0.068, "cells": 127, "mean_from_the_stack_with_no_layer": 0.227}, "r2SCAN": {"vacuum_step_hafnia_less_silica_eV": -0.783, "slab_gap_eV": 3.909, "highest_filled_state_shares": {"O": 0.96, "Si": 0.0, "Hf": 0.04, "Pr": 0.0, "Ga": 0.0}, "lowest_empty_state_shares": {"O": 0.6, "Si": 0.1, "Hf": 0.03, "Pr": 0.03, "Ga": 0.24}, "threshold_shift_V": -0.787, "largest_force_left_eV_per_angstrom": 0.118, "dopants": {"Ga": {"effective_coordination_number": 3.8, "oxygen_bond_angstrom": 1.837, "share_of_its_oxygens_on_Si": 0.57, "share_of_its_oxygens_on_Hf": 0.48}, "Pr": {"effective_coordination_number": 5.17, "oxygen_bond_angstrom": 2.401, "share_of_its_oxygens_on_Si": 0.36, "share_of_its_oxygens_on_Hf": 0.73}}, "Si_O_Si_bridges": 39, "oxygens_on_one_Si": 18, "O_O_bonds": 0}, "structure_from_the_learned_potentials": {"cell_angstrom": [10.5, 10.5, 29.0], "elements": "O Si Si O O Si Si O O Si O O O O O O Si Si O O O O O Si O O O O O Si O O Si Si Si O O O O O Si O Si O O Si O Si O O O O O O Si Si Si O Si O Si O O O O O Si Si Si O O O O O O O Hf O O Hf Hf O Hf O Hf O O Hf O O O Hf O O Hf O Hf O O Hf O O O O Hf O O O Hf Hf O O O Hf O Hf O Hf O O O Hf O Hf O Hf O O O Hf O O Hf O O Hf O Hf O O O Hf O O O Pr O O O Pr Ga Ga O Ga O O O O Ga O O Ga Ga O", "tags": "01110110100100100000110011110000010110001101001101000110001101001101100012212112121121211212222111121122221221122221211121122112121112212211212211111111111111111111", "positions_angstrom": [[3.617, 1.126, 7.592], [10.299, 1.353, 11.847], [6.939, 0.324, 11.544], [7.672, 0.948, 10.229], [2.63, 7.328, 5.766], [8.635, 9.056, 15.182], [2.748, 1.802, 11.822], [6.095, 4.151, 6.003], [6.803, 4.452, 18.423], [1.507, 3.139, 6.388], [9.418, 0.23, 6.219], [1.888, 8.372, 10.136], [2.141, 4.634, 6.149], [0.182, 6.115, 6.211], [6.082, 3.202, 10.456], [10.441, 2.784, 6.056], [6.279, 2.517, 6.193], [1.749, 6.162, 6.542], [7.219, 9.412, 7.071], [8.988, 1.961, 8.142], [7.228, 2.894, 15.748], [9.037, 5.178, 11.26], [2.459, 2.173, 5.492], [8.832, 9.543, 7.172], [0.312, 6.288, 15.875], [4.407, 8.402, 11.2], [9.881, 7.812, 11.079], [1.446, 8.182, 12.767], [9.32, 8.074, 6.776], [2.61, 7.685, 8.861], [4.846, 8.746, 6.532], [6.202, 2.205, 7.792], [6.778, 5.261, 6.993], [1.092, 7.667, 11.335], [9.443, 6.507, 7.147], [10.257, 1.333, 10.244], [7.24, 1.091, 12.927], [1.699, 2.822, 7.983], [9.465, 6.393, 8.779], [7.808, 2.2, 5.741], [2.672, 4.122, 13.897], [6.696, 4.164, 13.211], [3.26, 8.761, 6.309], [3.665, 5.368, 14.216], [5.09, 1.649, 5.476], [9.194, 1.832, 6.518], [2.921, 1.844, 10.201], [4.345, 9.713, 12.134], [9.324, 9.931, 8.671], [0.922, 6.087, 10.84], [3.969, 6.852, 9.175], [2.619, 8.9, 7.787], [6.53, 4.688, 8.493], [8.551, 8.141, 13.88], [0.89, 7.73, 16.176], [3.077, 2.262, 8.619], [6.088, 8.315, 7.438], [6.265, 6.781, 6.948], [9.841, 6.244, 10.349], [1.082, 4.571, 13.507], [3.602, 1.123, 5.961], [4.224, 9.086, 13.662], [8.343, 5.433, 6.648], [1.749, 6.509, 8.149], [3.014, 0.2, 12.221], [2.262, 3.477, 15.364], [5.746, 3.326, 8.87], [9.012, 0.893, 9.332], [5.174, 7.421, 10.149], [5.972, 8.356, 9.071], [3.092, 10.142, 5.459], [4.138, 3.494, 8.719], [4.004, 0.593, 17.786], [0.282, 7.774, 21.518], [0.331, 9.525, 23.473], [6.606, 9.596, 19.846], [1.697, 9.524, 21.998], [6.792, 0.831, 17.928], [4.384, 2.766, 19.189], [6.945, 2.517, 22.016], [8.027, 6.033, 17.74], [5.534, 0.772, 21.528], [0.165, 0.527, 16.008], [1.391, 2.485, 19.827], [9.537, 4.268, 23.108], [10.26, 8.892, 15.714], [8.389, 9.521, 23.538], [0.039, 0.758, 19.381], [1.738, 0.205, 14.896], [8.057, 4.267, 21.73], [4.065, 9.557, 19.802], [6.945, 6.018, 22.016], [3.132, 9.522, 23.532], [8.391, 6.021, 23.538], [1.696, 2.523, 21.995], [6.774, 2.401, 19.911], [0.024, 7.671, 19.398], [1.277, 8.074, 17.727], [9.066, 4.439, 14.364], [6.949, 9.519, 22.012], [9.197, 7.74, 17.831], [9.392, 9.493, 19.691], [5.575, 2.517, 23.488], [5.53, 4.266, 21.53], [1.695, 6.024, 21.998], [2.811, 7.774, 21.714], [1.099, 4.153, 17.635], [8.06, 7.769, 21.724], [9.535, 7.77, 23.108], [0.146, 4.307, 19.391], [6.798, 7.467, 18.501], [5.531, 7.763, 21.529], [8.39, 2.517, 23.541], [9.538, 0.77, 23.107], [5.576, 6.015, 23.489], [7.913, 9.441, 18.249], [0.28, 4.272, 21.516], [5.357, 0.835, 19.371], [10.138, 2.318, 15.375], [9.256, 5.848, 19.456], [0.333, 2.523, 23.474], [0.245, 4.296, 15.78], [4.11, 8.074, 17.598], [4.278, 4.271, 23.11], [5.575, 9.519, 23.479], [5.104, 7.783, 19.414], [1.287, 6.037, 19.878], [2.814, 0.771, 21.712], [9.072, 4.32, 17.15], [4.279, 7.77, 23.11], [1.421, 9.539, 19.833], [9.307, 0.495, 17.65], [7.777, 2.658, 18.057], [2.81, 4.276, 21.714], [0.331, 6.021, 23.474], [8.288, 2.057, 14.271], [0.285, 0.777, 21.516], [4.28, 0.77, 23.108], [1.216, 1.943, 12.243], [7.478, 8.904, 16.25], [8.062, 0.77, 21.721], [2.817, 9.55, 18.261], [3.133, 2.522, 23.525], [3.133, 6.024, 23.529], [9.977, 10.41, 12.436], [4.613, 7.161, 15.394], [9.4, 2.576, 19.254], [5.326, 0.314, 11.479], [2.284, 8.024, 15.379], [2.826, 2.598, 17.592], [6.375, 4.62, 11.526], [5.365, 4.232, 19.615], [4.653, 5.905, 19.585], [2.328, 9.302, 13.961], [8.824, 0.186, 14.932], [3.329, 3.044, 12.757], [1.348, 0.626, 17.714], [6.767, 6.004, 15.945], [8.928, 8.919, 12.298], [9.375, 2.567, 12.496], [5.978, 6.278, 10.93], [7.239, 4.63, 14.894], [9.922, 4.37, 12.708], [7.342, 9.262, 11.576]]}, "structure_after_r2SCAN": {"cell_angstrom": [10.5, 10.5, 29.0], "elements": "O Si Si O O Si Si O O Si O O O O O O Si Si O O O O O Si O O O O O Si O O Si Si Si O O O O O Si O Si O O Si O Si O O O O O O Si Si Si O Si O Si O O O O O Si Si Si O O O O O O O Hf O O Hf Hf O Hf O Hf O O Hf O O O Hf O O Hf O Hf O O Hf O O O O Hf O O O Hf Hf O O O Hf O Hf O Hf O O O Hf O Hf O Hf O O O Hf O O Hf O O Hf O Hf O O O Hf O O O Pr O O O Pr Ga Ga O Ga O O O O Ga O O Ga Ga O", "tags": "01110110100100100000110011110000010110001101001101000110001101001101100012212112121121211212222111121122221221122221211121122112121112212211212211111111111111111111", "positions_angstrom": [[3.617, 1.126, 7.592], [10.338, 1.253, 11.787], [6.936, 0.249, 11.464], [7.705, 0.942, 10.213], [2.63, 7.328, 5.766], [8.652, 8.835, 15.034], [2.767, 1.699, 11.781], [6.095, 4.151, 6.003], [6.854, 4.179, 18.284], [1.507, 3.139, 6.388], [9.418, 0.23, 6.219], [1.874, 8.357, 10.126], [2.141, 4.634, 6.149], [0.182, 6.115, 6.211], [6.09, 3.156, 10.434], [10.441, 2.784, 6.056], [6.279, 2.517, 6.193], [1.749, 6.162, 6.542], [7.219, 9.412, 7.071], [8.988, 1.961, 8.142], [7.245, 2.692, 15.642], [9.067, 5.081, 11.213], [2.459, 2.173, 5.492], [8.832, 9.543, 7.172], [0.363, 6.067, 15.66], [4.41, 8.335, 11.191], [9.9, 7.721, 11.038], [1.478, 8.059, 12.735], [9.32, 8.074, 6.776], [2.61, 7.685, 8.861], [4.846, 8.746, 6.532], [6.202, 2.205, 7.792], [6.778, 5.261, 6.993], [1.103, 7.59, 11.299], [9.443, 6.507, 7.147], [10.322, 1.306, 10.186], [7.222, 0.95, 12.873], [1.699, 2.822, 7.983], [9.465, 6.393, 8.779], [7.808, 2.2, 5.741], [2.709, 4.003, 13.795], [6.673, 4.052, 13.137], [3.26, 8.761, 6.309], [3.685, 5.261, 14.069], [5.09, 1.649, 5.476], [9.194, 1.832, 6.518], [2.914, 1.771, 10.164], [4.386, 9.658, 12.095], [9.324, 9.931, 8.671], [0.957, 6.016, 10.782], [3.969, 6.852, 9.175], [2.619, 8.9, 7.787], [6.53, 4.688, 8.493], [8.549, 7.956, 13.708], [0.923, 7.503, 15.995], [3.077, 2.262, 8.619], [6.088, 8.315, 7.438], [6.265, 6.781, 6.948], [9.867, 6.161, 10.326], [1.108, 4.408, 13.404], [3.602, 1.123, 5.961], [4.306, 9.025, 13.622], [8.343, 5.433, 6.648], [1.749, 6.509, 8.149], [3.04, 0.104, 12.174], [2.33, 3.314, 15.24], [5.746, 3.326, 8.87], [9.04, 0.89, 9.323], [5.19, 7.392, 10.132], [5.972, 8.356, 9.071], [3.092, 10.142, 5.459], [4.138, 3.494, 8.719], [4.023, 0.287, 17.581], [0.297, 7.478, 21.314], [0.346, 9.229, 23.268], [6.609, 9.322, 19.65], [1.712, 9.228, 21.793], [6.809, 0.543, 17.731], [4.416, 2.476, 18.981], [6.961, 2.221, 21.812], [8.053, 5.772, 17.602], [5.549, 0.476, 21.323], [0.176, 0.293, 15.863], [1.419, 2.197, 19.61], [9.552, 3.972, 22.904], [10.288, 8.669, 15.535], [8.404, 9.225, 23.334], [0.067, 0.485, 19.209], [1.782, 0.072, 14.791], [8.072, 3.971, 21.525], [4.071, 9.257, 19.609], [6.961, 5.722, 21.812], [3.147, 9.226, 23.328], [8.406, 5.725, 23.334], [1.712, 2.227, 21.791], [6.782, 2.1, 19.711], [0.046, 7.391, 19.211], [1.296, 7.797, 17.551], [9.075, 4.25, 14.291], [6.964, 9.223, 21.807], [9.232, 7.462, 17.62], [9.404, 9.209, 19.504], [5.591, 2.221, 23.284], [5.545, 3.971, 21.325], [1.71, 5.728, 21.793], [2.827, 7.478, 21.509], [1.164, 3.936, 17.48], [8.075, 7.473, 21.52], [9.551, 7.474, 22.903], [0.14, 4.043, 19.197], [6.852, 7.197, 18.382], [5.546, 7.467, 21.325], [8.405, 2.221, 23.337], [9.553, 0.474, 22.902], [5.591, 5.72, 23.284], [7.933, 9.168, 18.089], [0.295, 3.976, 21.312], [5.364, 0.54, 19.163], [10.179, 2.097, 15.248], [9.267, 5.602, 19.311], [0.348, 2.227, 23.269], [0.305, 4.074, 15.661], [4.156, 7.794, 17.404], [4.294, 3.975, 22.906], [5.59, 9.224, 23.275], [5.12, 7.489, 19.228], [1.301, 5.757, 19.678], [2.829, 0.475, 21.507], [9.147, 4.07, 17.051], [4.294, 7.474, 22.906], [1.437, 9.257, 19.636], [9.314, 0.267, 17.494], [7.81, 2.36, 17.91], [2.825, 3.98, 21.51], [0.347, 5.725, 23.27], [8.329, 1.869, 14.192], [0.3, 0.481, 21.312], [4.295, 0.474, 22.904], [1.244, 1.815, 12.239], [7.484, 8.653, 16.085], [8.078, 0.474, 21.517], [2.843, 9.26, 18.067], [3.148, 2.226, 23.32], [3.148, 5.728, 23.325], [9.992, 10.297, 12.323], [4.692, 7.026, 15.237], [9.419, 2.296, 19.117], [5.326, 0.254, 11.373], [2.338, 7.874, 15.266], [2.817, 2.298, 17.431], [6.366, 4.577, 11.493], [5.377, 3.95, 19.417], [4.659, 5.615, 19.374], [2.398, 9.174, 13.891], [8.826, -0.034, 14.8], [3.384, 2.935, 12.672], [1.364, 0.359, 17.542], [6.766, 5.805, 15.836], [8.906, 8.84, 12.183], [9.374, 2.437, 12.412], [6.0, 6.24, 10.896], [7.248, 4.432, 14.806], [9.93, 4.231, 12.643], [7.327, 9.183, 11.448]]}, "notes_on_the_results": {"known_limit": "Where our DFT code holds a lanthanide's 4f shell in the core, it uses pslibrary's PAW files with an added f projector. That projector was set by agreement with VASP, so a repeat in VASP isn't wholly independent. "}, "run_times": ["melt and quench of 2 cells with the learned potential PET-MAD, 64 runs (164 atoms): 2,189 to 5,315 s each on 4 vCPUs (AMD EPYC, Intel Xeon).", "r²SCAN relaxation in our DFT code, 127 runs (164 atoms): 112 to 1,288 s each on 16 vCPUs (AMD EPYC, Intel Xeon).", "HSE06 single point in our DFT code, 4 runs (164 atoms): 423 to 804 s each on 16 vCPUs (AMD EPYC, Intel Xeon).", "r²SCAN relaxation in our DFT code (164 atoms): 599 s on 16 vCPUs (AMD EPYC)."]}